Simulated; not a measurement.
{"formula": "K2UTeO7", "space_group": "P2_1/c", "property": "orbital make-up of the electronic states", "method": {"name": "r²SCAN, with Löwdin's projections of the states", "program": "our DFT code", "known_error": "In our tests on 61 crystals, our DFT code and VASP agreed within 0.05 eV on a centre and 1 point on a share nine times in ten, but another choice of orbitals often changes a share by 10 to 60% of itself, and typically moves a centre by 0.1 eV, or by 0.3 for an early metal's d and 0.7 for a metal's p."}, "notes": ["Our DFT code projects the states on free atoms' orbitals, made orthogonal by Löwdin's method, and our own script averages over energy, so counts and shares are approximate.", "A shell's centre is the mean energy of the middle 80% of its filled states, over all its element's atoms, and its marks are the means around their 10% and 90% points. Its count includes its share of the bonds, so a formally empty shell has one too.", "What a shell has below the lowest energy that is counted, as in the 2s bands of N, O and F, is left out, so its count can be short.", "Energies are from the valence-band top, and states are counted down to −12 eV, or −17 for K 3p and Te 5s. A shell may have gaps between its marks, so its centre is a mean and needn't be a level. Weight in a distant band can pull a mark far out, and the centre too.", "In reality the 5f states of U are much changed by spin–orbit coupling and by correlation, which are left out, so their figures are only a rough guide.", "The shares of the highest filled and the lowest empty state are means over any states that are degenerate with them. Those within 0.3 eV can differ, since a flatter band nearby can outweigh that state.", "The rest of the states lies in shells that aren't named, such as most elements' outer s, or in no orbital, as between the atoms. Most metals' empty p shells aren't projected on, so their neighbours' counts and shares take in part of that weight.", "The d shell of U is wide enough to take in part of the neighbours' states, so its weight in the filled states can be too high.", "These states are calculated without spin–orbit coupling, which would split Te 5p.", "The remaining notes are on the crystal's structure and ground state.", "The measured crystal that matches it was made under high pressure, and may be only metastable at normal pressure.", "Where empty 5f levels set the gap, that in r²SCAN can be far narrower than a hybrid functional's, and we haven't tested it against measurement.", "With spin–orbit coupling a gap in r²SCAN is usually too narrow, so it needn't be nearer the real one than the gap without."], "caution": "The crystal's structure or ground state is in some doubt; see the notes after the results.", "values": {"filled_shells": {"K 3p": {"electrons_per_atom": 6.0, "centre_eV": -11.61, "lower_mark_eV": -11.9, "upper_mark_eV": -11.4}, "U 6d": {"electrons_per_atom": 1.7, "centre_eV": -3.36, "lower_mark_eV": -5.7, "upper_mark_eV": -2.2}, "U 5f": {"electrons_per_atom": 2.5, "centre_eV": -1.93, "lower_mark_eV": -3.3, "upper_mark_eV": -0.5}, "Te 5s": {"electrons_per_atom": 0.7, "centre_eV": -9.32, "lower_mark_eV": -12.4, "upper_mark_eV": -8.4}, "Te 5p": {"electrons_per_atom": 1.2, "centre_eV": -5.33, "lower_mark_eV": -6.1, "upper_mark_eV": -3.7}, "O 2p": {"electrons_per_atom": 4.8, "centre_eV": -2.28, "lower_mark_eV": -5.0, "upper_mark_eV": -0.7}}, "shares_within_0.3_eV_of_the_valence_band_top_percent": {"O 2p": 85, "U 5f": 9, "the rest": 5}, "shares_within_0.3_eV_of_the_conduction_band_bottom_percent": {"U 5f": 93, "O 2p": 3, "Te 5s": 2, "the rest": 2}, "shares_of_the_highest_filled_state_percent": {"O 2p": 84, "U 5f": 9, "the rest": 6}, "shares_of_the_lowest_empty_state_percent": {"U 5f": 99}}, "structure": {"cell": {"a": 7.936, "b": 10.218, "c": 11.135, "beta": 129.89}, "sites": [["K", "4e", 0.2269, 0.1727, 0.4863], ["K", "4e", 0.2582, 0.0213, 0.2179], ["U", "4e", 0.2273, 0.7272, 0.9938], ["Te", "4e", 0.3176, 0.014, 0.8222], ["O", "4e", 0.0551, 0.6812, 0.5228], ["O", "4e", 0.0685, 0.124, 0.7062], ["O", "4e", 0.1475, 0.618, 0.3223], ["O", "4e", 0.2836, 0.5656, 0.1538], ["O", "4e", 0.4022, 0.632, 0.9704], ["O", "4e", 0.4078, 0.0858, 0.0226], ["O", "4e", 0.4896, 0.148, 0.8225]], "relaxed_in": "r²SCAN", "starting_structure": "a measured one from the Crystallography Open Database"}, "ground_state": {"method": "r²SCAN", "program": "our DFT code", "energy_above_hull_meV_per_atom": 0, "magnetic_order": "none"}, "notes_on_the_results": {"notes": ["The highest energy at which K 3p holds most of the states is −11.17 eV, and the next band begins 0.95 eV above that.", "The remaining notes are on the crystal's structure and ground state.", "The ground state's band edges weren't searched for again with spin–orbit coupling, so its gap with that may be too wide."]}, "run_times": {"this_property": ["Our DFT code, r²SCAN single point with density of states (44 atoms, 36 k-points, 294-point k-mesh for the density of states): 2.9 min on 16 vCPUs (AMD EPYC)."]}}